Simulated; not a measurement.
{"formula": "AgNbO(SeO3)2", "space_group": "Cmcm", "property": "one free layer's structure and bands, and the energy to peel it off the crystal", "method": {"name": "r²SCAN+rVV10, with HSE06 for the gap that is marked so", "program": "dft", "known_error": "In our tests its exfoliation energies lay within the wide scatter of measurements for three crystals and 35% under the one measurement for a fourth, the gaps of 11 monolayers were on average a fifth narrower than tunnelling spectra give on a substrate (which itself narrows them), and the ionisation energies of three dichalcogenides were within 0.15 eV of the usual values on a substrate, so that with the narrow gaps their affinities came out 0.4 to 0.6 eV too large, while wide-gap BN's ionisation energy was 1.5 eV too small. Those tests were all without HSE06."}, "notes": ["Energies are for each Å² that the layer has in the crystal.", "X lies along the layer's a, and Y along its b.", "The layer's values leave out spin–orbit coupling.", "The shortest contact between the crystal's layers is Se–O.", "The layer was relaxed with about 14 Å of vacuum between its images, keeping its symmetry, and wasn't tested for distortions or unstable vibrations. Its cell is converged to about 0.3% by its stress, with any steps made between relaxations in fixed cells.", "The space group and the ground state are the bulk crystal's, as are the sizes of the errors in the later notes, though their warnings about the method hold for the layer too.", "The remaining notes are on the crystal's structure and ground state.", "r²SCAN+rVV10 puts Cu's and Ag's filled d levels too high, so such a compound's gap is typically 0.8 to 1.5 eV too narrow, and can close."], "caution": "Some of these results are doubtful; see the notes after them.", "values": {"exfoliation_energy_meV_per_Å2": 37.0, "exfoliation_energy_meV_per_atom": 95, "layer_band_gap_eV": 1.9, "layer_gap_is_direct": true, "layer_valence_top_at": "Y", "layer_conduction_bottom_at": "Y", "layer_band_gap_hse06_eV": 3.01, "layer_ionisation_energy_eV": 5.09, "layer_electron_affinity_eV": 3.19, "layer_magnetic_order": "none", "layer_thickness_between_outermost_nuclei_Å": 4.49, "layer_strain_when_freed_percent": {"least": -3.6, "greatest": -0.1}, "layer_spacing_in_the_crystal_Å": 5.35, "shortest_contact_between_layers_Å": 2.81}, "structure": {"free_layer": {"layer_group_in_its_standard_setting": "pmam", "cell": {"a": 7.279, "b": 7.466, "gamma": 90.0}, "columns": ["element", "x", "y", "height_Å"], "atoms": [["Ag", 0.0, 0.0, 0.0], ["Ag", 0.5, 0.0, 0.0], ["Nb", 0.0, 0.5, 0.0], ["Nb", 0.5, 0.5, 0.0], ["Se", 0.25, 0.2261, -2.247], ["Se", 0.75, 0.7739, -2.247], ["Se", 0.25, 0.2261, 2.247], ["Se", 0.75, 0.7739, 2.247], ["O", 0.25, 0.0218, -1.623], ["O", 0.75, 0.9782, -1.623], ["O", 0.0651, 0.3212, -1.417], ["O", 0.4349, 0.3212, -1.417], ["O", 0.5651, 0.6788, -1.417], ["O", 0.9349, 0.6788, -1.417], ["O", 0.25, 0.5827, 0.0], ["O", 0.75, 0.4173, 0.0], ["O", 0.0651, 0.3212, 1.417], ["O", 0.4349, 0.3212, 1.417], ["O", 0.5651, 0.6788, 1.417], ["O", 0.9349, 0.6788, 1.417], ["O", 0.25, 0.0218, 1.623], ["O", 0.75, 0.9782, 1.623]], "relaxed_in": "r²SCAN+rVV10"}, "bulk_crystal": {"cell": {"a": 10.691, "b": 7.748, "c": 7.288}, "sites": [["Ag", "4a", 0, 0, 0], ["Nb", "4b", 0, 0.5, 0], ["Se", "8g", 0.2127, 0.2351, 0.25], ["O", "4c", 0, 0.5829, 0.25], ["O", "8g", 0.1462, 0.0406, 0.25], ["O", "16h", 0.1318, 0.3287, 0.0665]], "relaxed_in": "r²SCAN+rVV10", "starting_structure": "a measured one from the Crystallography Open Database"}}, "ground_state": {"method": "r²SCAN+rVV10", "program": "dft", "energy_above_hull_meV_per_atom": 0, "magnetic_order": "none"}, "notes_on_the_results": {"notes": ["Where the edges lie is less sure than the gap, since other valleys may come close.", "In HSE06, by the DFT code, at the same positions and without spin–orbit coupling, the layer's gap is 3.01 eV, direct or nearly so. The crystal's gap in HSE06 is 2.88 eV."]}, "run_times": {"this_property": ["r²SCAN+rVV10 single point, 6 runs (22 atoms): from 15 s to 21 s (both of those: 60 k-points) on 4 vCPUs (AMD EPYC), summing to 1.9 min.", "r²SCAN+rVV10 single point, 2 runs (22 atoms, 60 k-points): 12 to 13 s each on 16 vCPUs.", "r²SCAN+rVV10 relaxation in a fixed cell, 5 runs (22 atoms, 12 k-points, cell with vacuum): from 10 s (5 steps) to 15 s (6 steps) on 16 vCPUs, summing to 63 s.", "r²SCAN+rVV10 single point with band energies, 4 runs (22 atoms, 12 k-points, cell with vacuum): from 10 s (bands at 6 k-points) to 19 s (bands at 38 k-points) on 16 vCPUs (AMD EPYC), summing to 66 s.", "HSE06 single point with band energies (22 atoms, 9 k-points, bands at 3 k-points, cell with vacuum): 40 s on 32 vCPUs (AMD EPYC).", "HSE06 single point (22 atoms, 48 k-points): 27 s on 16 vCPUs (AMD EPYC).", "Together these used 77 vCPU-minutes."]}}